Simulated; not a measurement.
{"formula": "PdBrCl3", "space_group": "P1", "property": "effective masses", "method": {"name": "r²SCAN+rVV10 without spin–orbit coupling or phonons, as the bare bands' conductivity masses, averaged over each edge's carriers at 300 K", "program": "The DFT code and BoltzTraP2 26.3.1"}, "notes": ["A carrier's mass is the harmonic mean over directions.", "The distance to the next band is the least at one k-point, among the states within 0.1 eV of the edge.", "Coordinates of k are in the reciprocal axes of the conventional cell."], "caution": "Some of these results are doubtful; see the notes after them.", "values": {"electron_mass_mₑ": 6.7, "electron_masses_by_direction_mₑ": {"at 11° from [10−1]": 4.1, "at 23° from a": 8.6, "at 10° from the normal to the ac plane": 12}, "electron_mass_within_layers_mₑ": 6.1, "electron_density_of_states_mass_mₑ": 8.5, "effective_density_of_conduction_states_at_300_K_per_cm3": 6.3e+20, "conduction_bottom_at": "zone-boundary point k = (0.5, 0, 0.5)", "distance_to_the_next_conduction_band_eV": 0.25, "hole_mass_mₑ": 4.5, "hole_masses_by_direction_mₑ": {"along [011]": 2.0, "at 5° from the normal to the bc plane": 6.7, "at 9° from [01−1]": 33}, "hole_mass_within_layers_mₑ": 4.3, "hole_density_of_states_mass_mₑ": 6.2, "effective_density_of_valence_states_at_300_K_per_cm3": 3.9e+20, "valence_top_at": "zone-boundary point k = (0.5, 0, 0)", "distance_to_the_next_valence_band_eV": 0.26}, "structure": {"cell": {"a": 5.771, "b": 6.297, "c": 7.175, "alpha": 82.17, "beta": 78.81, "gamma": 78.49}, "sites": [["Pd", "1a", 0, 0, 0], ["Pd", "1a", 0.0986, 0.4902, 0.7538], ["Br", "1a", 0.1283, 0.1434, 0.264], ["Br", "1a", 0.7614, 0.3625, 0.423], ["Cl", "1a", 0.2396, 0.6789, 0.0825], ["Cl", "1a", 0.3068, 0.136, 0.7634], ["Cl", "1a", 0.4195, 0.6277, 0.5751], ["Cl", "1a", 0.6827, 0.8995, 0.2102], ["Cl", "1a", 0.7688, 0.3457, 0.9239], ["Cl", "1a", 0.884, 0.8418, 0.7564]], "relaxed_in": "r²SCAN+rVV10", "starting_structure": "a calculated one from the Alexandria database"}, "ground_state": {"method": "r²SCAN+rVV10", "program": "dft", "energy_above_hull_meV_per_atom": 47, "magnetic_order": "none"}, "notes_on_the_results": {"notes": ["The gap of these bands, 0.60 eV, is well under HSE06's with spin–orbit coupling, 1.48, so their edges may be other states than the real ones, or have other shapes.", "The remaining notes are on the crystal's structure and ground state.", "In our tests on compounds of Rh, Ir, Pd, Pt or Au with oxygen or a halogen, so narrow a gap in r²SCAN+rVV10 was typically 45 to 65% narrower than HSE06's, which may itself be too wide."], "on_the_method": {"known_error": "We have no test on bands as narrow as its electrons' and holes', whose masses depend strongly on the functional, and whose real carriers often hop as small polarons."}}, "run_times": {"this_property": ["r²SCAN+rVV10 single point with band energies, 5 runs (10 atoms, 96 k-points): from 17 s (bands at 290 k-points) to 29 s (bands at 320 k-points) on 16 vCPUs (Intel Xeon), summing to 1.8 min.", "BoltzTraP2, band interpolation and Boltzmann transport (10 atoms, 4 bands, 455 irreducible k-points): 11 s on 4 vCPUs (Intel Xeon).", "Together these used 29 vCPU-minutes."]}}